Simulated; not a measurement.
{"formula": "Ba2MgSi2O7", "space_group": "P-42_1m", "property": "point defect", "of": {"defect": "Ba vacancy"}, "method": {"name": "HSE06 supercell at one k-point, with the atoms held where r²SCAN left them after a search in PBEsol, and corrected for its size", "program": "VASP 6.6.1, with our DFT code for the band gap and the permittivities, and pydefect 0.10.1 for the correction", "known_error": "This sort of defect wasn't checked systematically, but donors' levels deeper than 0.1 eV were 0.3 eV from measured ones on average, and anion vacancies' 0.5 eV; it binds localised holes less deeply than our study in r²SCAN, by up to 2 eV in the widest gaps."}, "notes": ["Charges from +2 to −2 were calculated, in a supercell of 48 atoms whose images lie 9.8 Å apart. There, at one mean-value k-point, away from Γ, VASP relaxed 42 defect structures with PBEsol, and then, with r²SCAN, the best at each charge that the defect held. A relaxation stops, often at its first step in the second functional, once it is predicted to gain under 4 meV more in the first or 8 meV in the second, and that gain is counted. One that runs out of steps may have up to 50 meV left. The size correction (after Kumagai and Oba) uses a static permittivity of 7.4 to 8.0 by axis.", "The remaining notes are on the crystal's structure and ground state.", "The gap in r²SCAN is typically 20 to 30% too narrow, by our tests."], "caution": "Some of these results are doubtful; see the notes after them.", "structure": {"cell": {"a": 8.214, "c": 5.424}, "sites": [["Ba", "4e", 0.1648, 0.6648, 0.4899], ["Mg", "2a", 0, 0, 0], ["Si", "4e", 0.3629, 0.8629, 0.0448], ["O", "2c", 0, 0.5, 0.8616], ["O", "4e", 0.3593, 0.8593, 0.7487], ["O", "8f", 0.0778, 0.1944, 0.8226]], "relaxed_in": "r²SCAN", "starting_structure": "a calculated one from the Materials Project"}, "values": {"host_band_gap_eV": 6.27, "stable_charges": [0, -1, -2], "further_charges_may_be_stable": true, "transition_levels": [{"charges": "0/-1", "above_valence_band_eV": null, "below_conduction_band_eV": null}, {"charges": "-1/-2", "above_valence_band_eV": 1.34, "below_conduction_band_eV": 4.92}]}, "ground_state": {"method": "r²SCAN", "program": "our DFT code", "energy_above_hull_meV_per_atom": 0, "magnetic_order": "none"}, "notes_on_the_results": {"notes": ["VASP then ran HSE06 on two of the defect's structures and on the perfect cell, with the atoms held. Those are the states that were stable in r²SCAN or might become so, and the hybrid hasn't tested any other charge. The valence-band top is the perfect cell's highest level, moved by r²SCAN's step from its k-point to the true top, and the gap of 6.3 eV is HSE06's by our DFT code.", "As the Fermi level rises through the gap, the defect's charge goes from 0 to −1, then −2. (0/−1) isn't settled: at a charge of 0, a further hole may well be held like the one before it, but this method can't show by how much. (−1/−2) lies 1.34 eV above the valence-band top and 4.92 eV below the conduction-band bottom. It isn't known whether the defect can turn positive.", "Counting from the valence-band top, the study from r²SCAN's energies, in the same gap, has (0/−1) not settled; (−1/−2) at 2.41 eV. That study's energy at a charge of −1 isn't plain r²SCAN's, whose self-interaction tends to spread a carrier. The trapped hole's energy is taken from its orbital, as calculated in the same structure without that carrier.", "At a charge of −2, its 8 nearest O (at first 2.66 to 2.93 Å away) move by up to 0.3 Å outwards and 0.1 Å inwards. At a charge of −1, with one unpaired electron and 84% of the atoms' spin on one O, its 8 nearest O (at first 2.66 to 2.93 Å away) move by up to 0.3 Å outwards and 0.1 Å inwards.", "With self-interaction taken out, the study in r²SCAN traps a hole 2.41 eV from the valence-band top, at a charge of −1. Methods can differ by half an eV or more on such a carrier, even on one structure.", "At a charge of +2 at least one starting structure didn't settle, or rearranged the whole cell, and is left out. At a charge of 0 or above, the vacancy's holes can bond the anions around it in many ways. So further starting structures brought those anions together, or moved one towards the empty site. The most promising new structures, if any, were also relaxed in r²SCAN, and count where it finds them clearly lower. A still lower one isn't ruled out.", "HSE06 often makes so wide a gap too narrow, by a few tenths of an eV or, in the widest, by over 2 eV, so levels may lie further from one edge or both than is given, and one just inside the true gap may be missed."]}, "run_times": {"this_property": ["Our DFT code, r²SCAN single point (24 atoms, 24 k-points): 11 s on 4 vCPUs (AMD EPYC).", "Our DFT code, HSE06 single point with band energies (24 atoms, 16 k-points, bands at 1 k-point): 58 s on 16 vCPUs (AMD EPYC).", "Our DFT code, r²SCAN single point with band energies (24 atoms, 54 k-points, bands at 4 k-points): 17 s on 4 vCPUs (AMD EPYC).", "Our DFT code, r²SCAN DFPT Γ-point phonons, permittivity and Born charges with their ground state (24 atoms, 24 k-points, further k-points of its own for the field's response): 50 s on 16 vCPUs (AMD EPYC).", "pydefect, finite-size charge corrections, 45 runs: 1 to 3 s each on 4 vCPUs (AMD EPYC), summing to 95 s.", "Its runs, timed or not, include those on the perfect crystal, and the semilocal search for the defect's structures."]}}